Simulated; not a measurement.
{"formula": "NaNbS2", "space_group": "P6_3/mmc", "property": "orbital make-up of the electronic states", "method": {"name": "r²SCAN, with Löwdin's projections of the states", "program": "our DFT code", "known_error": "In our tests on 61 crystals, our DFT code and VASP agreed within 0.05 eV on a centre and 1 point on a share nine times in ten, but another choice of orbitals often changes a share by 10 to 60% of itself, and typically moves a centre by 0.1 eV, or by 0.3 for an early metal's d and 0.7 for a metal's p."}, "notes": ["Our DFT code projects the states on free atoms' orbitals, made orthogonal by Löwdin's method, and our own script averages over energy, so counts and shares are approximate.", "A shell's centre is the mean energy of the middle 80% of its filled states, over all its element's atoms, and its marks are the means around their 10% and 90% points. Its count includes its share of the bonds, so a formally empty shell has one too.", "Energies are from the valence-band top, and states are counted down to −17 eV. A shell may have gaps between its marks, so its centre is a mean and needn't be a level. Weight in a distant band can pull a mark far out, and the centre too.", "The shares of the highest filled and the lowest empty state are means over any states that are degenerate with them. Those within 0.3 eV can differ, since a flatter band nearby can outweigh that state.", "The rest of the states lies in shells that aren't named, such as most elements' outer s, or in no orbital, as between the atoms. Most metals' empty p shells aren't projected on, so their neighbours' counts and shares take in part of that weight."], "values": {"filled_shells": {"Nb 4d": {"electrons_per_atom": 4.2, "centre_eV": null, "lower_mark_eV": null, "upper_mark_eV": -0.8}, "S 3p": {"electrons_per_atom": 4.7, "centre_eV": -4.41, "lower_mark_eV": -6.2, "upper_mark_eV": -2.9}}, "shares_within_0.3_eV_of_the_valence_band_top_percent": {"Nb 4d": 72, "S 3p": 23, "the rest": 6}, "shares_within_0.3_eV_of_the_conduction_band_bottom_percent": {"Nb 4d": 52, "S 3p": 16, "the rest": 32}, "shares_of_the_highest_filled_state_percent": {"Nb 4d": 71, "S 3p": 24, "the rest": 5}, "shares_of_the_lowest_empty_state_percent": {"Nb 4d": 51, "S 3p": 15, "the rest": 34}}, "structure": {"cell": {"a": 3.416, "c": 14.148}, "sites": [["Na", "2a", 0, 0, 0], ["Nb", "2b", 0, 0, 0.25], ["S", "4f", "1/3", "2/3", 0.1402]], "relaxed_in": "r²SCAN", "starting_structure": "a measured one from the Crystallography Open Database"}, "ground_state": {"method": "r²SCAN", "program": "our DFT code", "energy_above_hull_meV_per_atom": 0, "magnetic_order": "none"}, "notes_on_the_results": {"notes": ["Part of Nb 4d lies far down, among the s bands, which pull its lower mark down to −9.2 eV, and can pull its centre too, which comes out at −3.38 eV, so neither is given as a value.", "The remaining notes are on the crystal's structure and ground state.", "At its size, the gap in r²SCAN is typically 20 to 40% too narrow, by our tests, and can be under half the real one."]}, "run_times": {"this_property": ["Our DFT code, r²SCAN single point with density of states (8 atoms, 300 k-points, 1,444-point k-mesh for the density of states): 6 s on 16 vCPUs (AMD EPYC)."]}}